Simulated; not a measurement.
{"formula": "C18H12CrF6", "space_group": "P-1", "property": "refractive index and optical absorption", "method": {"name": "r²SCAN+rVV10 by independent particles, moved to HSE06's gap, without excitons, local fields, phonons or spin–orbit coupling", "program": "dft", "known_error": "In our tests on three crystals of molecules or rare-gas atoms the refractive index was 6 to 9% too high, partly because their relaxed cells are denser than the measured ones."}, "notes": ["The onsets rest on HSE06's gap, which is too narrow in such crystals, and leave out excitons, which lower a real edge and so take back much of that error, or reverse it. In our two tests, that gap lay 0.3 and 0.4 eV above the measured edge of absorption."], "caution": "Some of these results are doubtful; see the notes after them.", "values": {"refractive_index_at_long_wavelengths": 1.8, "electronic_permittivity": 3.23, "refractive_index_at_589_nm": 1.86, "refractive_index_at_589_nm_by_polarisation": {"at 6° from a": 1.82, "at 40° from b": 1.85, "at 42° from c": 1.91}, "birefringence_at_long_wavelengths": 0.049, "birefringence_at_589_nm": 0.088, "abbe_number": 14, "onset_of_direct_absorption_at_1_per_μm_eV": 2.81, "onset_above_band_gap_eV": 0.11, "onset_of_direct_absorption_at_10_per_μm_eV": 4.33, "direct_absorption_at_589_nm_per_μm": 0, "efficiency_of_an_ideal_solar_cell_0.5_μm_thick_by_direct_absorption_percent": 5.4}, "structure": {"cell": {"a": 6.278, "b": 7.287, "c": 8.809, "alpha": 96.24, "beta": 100.36, "gamma": 112.86}, "sites": [["Cr", "1a", 0, 0, 0], ["C", "2i", 0.0206, 0.1071, 0.2402], ["C", "2i", 0.0126, 0.2559, 0.1515], ["C", "2i", 0.1908, 0.0261, 0.2333], ["C", "2i", 0.1743, 0.3232, 0.0552], ["C", "2i", 0.3539, 0.0941, 0.138], ["C", "2i", 0.3451, 0.2422, 0.0483], ["C", "2i", 0.3536, 0.4506, 0.6035], ["C", "2i", 0.353, 0.5982, 0.5169], ["C", "2i", 0.5007, 0.3531, 0.5865], ["H", "2i", 0.1237, 0.6878, 0.8473], ["H", "2i", 0.1101, 0.9511, 0.6918], ["H", "2i", 0.1899, 0.9063, 0.2963], ["H", "2i", 0.16, 0.4292, -0.019], ["H", "2i", 0.479, 0.0268, 0.1288], ["H", "2i", 0.4615, 0.2874, 0.969], ["F", "2i", 0.2152, 0.4033, 0.7043], ["F", "2i", 0.2159, 0.6958, 0.5351], ["F", "2i", 0.5001, 0.2107, 0.6697]], "relaxed_in": "r²SCAN+rVV10", "starting_structure": "a measured one from the Crystallography Open Database"}, "ground_state": {"method": "r²SCAN+rVV10", "program": "dft", "energy_above_hull_meV_per_atom": 395, "magnetic_order": "none"}, "notes_on_the_results": {"notes": ["Every transition is moved up by 1.45 eV, which makes the least direct gap 2.79 eV, as in HSE06. The band gap in HSE06 is 2.69 eV, and without phonons nothing is absorbed between the two.", "The transition across r²SCAN+rVV10's least direct gap, at Γ, is forbidden or nearly so: its Kane energy 2|p|²/m is under 0.01 eV. The first transition at that point whose mean Kane energy is 1 eV or more lies 2.28 eV higher.", "Some polarisation reaches 1 per μm at 2.79 eV, and at 3.01 eV all of them do, a spread of 0.22 eV. The first polarisation lies at 30° from c and the last at 55° from b, 80° apart.", "Up to 10 eV, the mean ε₂, smoothed by 0.1 eV, has 6 peaks, of which the lowest in energy and the most prominent are 0.46 at 3.0 eV, 5.8 at 5.0 eV, 4.9 at 6.6 eV and 6.3 at 7.7 eV.", "Sunlight (AM1.5G) offers 4.0 mA/cm² above the band gap of 2.69 eV, of which a film 500 nm thick on a mirror, with no reflection at its front, absorbs 2.5 by direct transitions. With only the radiative loss of a perfect absorber with that gap, a film's efficiency would be 5.4%. That is as uncertain as the absorption near the edge.", "The shift exceeds the gap that it corrects, so the strength of the absorption near the edge is uncertain.", "The remaining notes are on the crystal's structure and ground state.", "Its volume ends 10% smaller than in the measured structure from which it began. The calculation leaves out thermal and zero-point expansion.", "In our tests on crystals of molecules, so narrow a gap in r²SCAN+rVV10 was typically 25 to 40% narrower than HSE06's."]}, "run_times": {"this_property": ["HSE06 single point with band energies (37 atoms, 60 k-points, bands at 6 k-points): 41 s on 32 vCPUs (AMD EPYC).", "r²SCAN+rVV10 single point with independent-particle optics (37 atoms, 60 k-points, 164 bands, k·p interpolation between the k-points): 36 s on 16 vCPUs (AMD EPYC).", "r²SCAN+rVV10 single point with independent-particle optics (37 atoms, 60 k-points, 1 k-point for the optics, 50 empty bands): 23 s on 16 vCPUs (AMD EPYC).", "Together these used 38 vCPU-minutes."]}}